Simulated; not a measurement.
{"material": "amorphous Ge₁₄Te₃₄Se₃₀S₂₂", "nominal_atomic_percent": {"Ge": 14.0, "S": 22.0, "Se": 30.0, "Te": 34.0}, "how_its_cells_were_made": "A learned potential (a NEP) cooled 6 melts of about 100 atoms (starting temperature 1200 K) at 0.7 K/ps, under 0.3 GPa, and another, PET-MAD, annealed them. VASP, in r²SCAN+rVV10 without spin, then relaxed each glass's atoms and volume at 0 K. The melts were cooled under a load, which was chosen to bring six trial glasses near their measured densities. So fast a quench leaves more disorder than a real glass has, and the composition may really crystallise or unmix.", "cells": 6, "density": {"method": "The volume that VASP's r²SCAN+rVV10 gave after the learned potential's quench.", "known_error": "It was about 4% under the measured density in 32 chalcogenide glasses and films.", "g_per_cm3": 4.45}, "thermal_conductivity": {"method": "Calculated by the harmonic theory of Allen and Feldman, in r²SCAN+rVV10 without spin, by our plane-wave PAW DFT code. That relaxed each cell's atoms again at its volume, to 0.003 eV/Å, and found its force constants by perturbation theory, at 300 eV and Γ. They were interpolated to 4×4×4 wavevectors, with the long-ranged forces of the Born charges. Those forces are left out in cells 1, 2, 4, 5 and 6, and the levels there are smeared by 0.05 eV. A mode's diffusivity sums its couplings to the others by the heat flux, and we gave that sum's delta function a Gaussian's standard deviation of 0.36 to 0.38 meV, which is four spacings of the lower half of the modes. The modes have Bose–Einstein statistics, and the structure is frozen at every temperature. Anharmonicity, the long free paths of sound waves, any electrons' heat and a film's interfaces are left out.", "known_error": "It usually reads low, and it failed its check on changes. For about 35 chalcogenide glasses and films at room temperature, it gave a median of about 0.75 of the measured value, and 0.6 to 1.15 for eight in ten. Most bulk selenides read about 0.7, as did Ge₂Sb₂Te₅, the best-measured film, while one laboratory's films and two Te-rich glasses mostly read high. It followed the changes among bulk Ge–Ga–Se glasses, but among like tellurides it did worse than assuming none. Other temperatures are unchecked, and many such glasses soften or crystallise below 600 K.", "numerical_tests": "In tests on about ten chalcogenide cells, another k-point moved the value at 300 K by up to 4%, and the recommended 500 eV by about 1% at most. Leaving out the Born charges' forces lowered it by 2 to 6%. VASP's force constants, with our own sum, gave 7% more in one cell. Twice the atoms moved GeSe₂'s by −1 ± 3%.", "cautions": ["Some of these results are doubtful; see the notes after them."], "at_300_k_w_per_m_k": 0.128, "its_standard_error_over_the_cells": 0.003, "by_cell_at_300_k_w_per_m_k": {"1": 0.122, "2": 0.121, "3": 0.132, "4": 0.135, "5": 0.126, "6": 0.134}, "thermal_diffusivity_at_300_k_mm2_per_s": 0.104, "by_temperature_w_per_m_k": {"100 K": 0.119, "150 K": 0.124, "200 K": 0.127, "250 K": 0.128, "300 K": 0.128, "400 K": 0.129, "500 K": 0.129, "600 K": 0.129}, "notes_on_the_results": {"cautions": ["In cell 1, some interpolated modes away from Γ are imaginary, and are left out.", "Cell 5: Its response to a field was very uneven, or off by over 10% by the program's estimate, so it was run again without the field."]}}, "minimum_thermal_conductivity": {"method": "Cahill and Pohl's formula, for comparison, with the speeds of sound from Voigt's averages of VASP's r²SCAN+rVV10 elastic constants. For those a learned potential proposed how the ions follow a strain.", "known_error": "It reads high. For about 35 chalcogenides, the value at 300 K was a median 1.3 times the measured one, and 1.1 to 2.1 for eight in ten. Such cells' Young's moduli average about 14% under the measured ones, so the speeds are probably a little low.", "longitudinal_and_transverse_speeds_km_per_s": [2.25, 1.24], "at_300_k_w_per_m_k": 0.26, "at_high_temperature_w_per_m_k": 0.26}, "thermodynamics": {"method": "Our harmonic sums over the same r²SCAN+rVV10 modes of our DFT code, at constant volume.", "known_error": "They weren't checked against measurements. They leave out anharmonicity, expansion, the glass transition and the configurational entropy.", "heat_capacity_j_per_g_k": {"100 K": 0.205, "150 K": 0.241, "200 K": 0.261, "250 K": 0.272, "300 K": 0.278, "400 K": 0.286, "500 K": 0.289, "600 K": 0.291}, "vibrational_entropy_at_300_k_j_per_k_and_mole_of_atoms": 42.1, "zero_point_energy_mev_per_atom": 27.5}, "vibrations": {"method": "Our sums over the same harmonic r²SCAN+rVV10 modes and Allen–Feldman diffusivities of our DFT code, with the cells pooled. A participation ratio is 1 where all atoms share a mode's energy equally.", "known_error": "They weren't checked against measurements. In four cells of various glasses, VASP's wavenumbers agreed within about 5 cm⁻¹ (root mean square). So small a cell describes the lowest band poorly, and overstates a localised mode's participation ratio.", "columns": ["per cent of the modes", "their mean diffusivity in mm²/s", "per cent of the conductivity at 300 K", "their mean participation ratio at Γ", "per cent of the infrared intensity at Γ, by the Born charges of cell 3"], "by_wavenumber_per_cm": {"0 to 50": [19.0, 0.277, 54.0, 0.4, 3.0], "50 to 100": [26.3, 0.127, 33.8, 0.36, 12.5], "100 to 150": [15.5, 0.051, 7.9, 0.22, 11.9], "150 to 200": [11.5, 0.02, 2.2, 0.11, 8.5], "200 to 250": [8.7, 0.008, 0.6, 0.06, 8.4], "250 to 300": [5.7, 0.01, 0.5, 0.06, 14.7], "300 to 350": [4.6, 0.008, 0.3, 0.05, 6.1], "350 to 400": [6.6, 0.012, 0.6, 0.07, 32.1], "400 to 450": [1.8, 0.004, 0.1, 0.05, 2.5], "450 to 500": [0.2, 0.0, 0.0, 0.02, 0.1]}}, "run_times": ["r²SCAN+rVV10 relaxation, perturbation theory and Allen–Feldman sums in our DFT code, 5 runs (100 atoms): 837 to 918 s each on 16 vCPUs (AMD EPYC).", "r²SCAN+rVV10 relaxation, perturbation theory with a field and Allen–Feldman sums in our DFT code, 2 runs (100 atoms): 889 to 1,052 s each on 16 vCPUs (AMD EPYC)."]}